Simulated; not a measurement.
{"formula": "CuNpBr6", "space_group": "C2", "property": "electric field gradients and quadrupole couplings", "method": {"name": "r²SCAN+U+rVV10 (U = 3 eV on Cu)", "program": "dft", "known_error": "In our tests on 74 crystals, none a known magnet or with a U, 83 quadrupole couplings lay typically 10% from the measured ones, but small ones can be far off, and in four salts with nearly degenerate d orbitals Fe's Mössbauer splittings were mostly 1.6 to 3 times too large."}, "notes": ["The gradients are for atoms at rest. Vzz is the tensor's principal value of largest size. A coupling is the size of eQVzz/h, for the isotope's tabulated quadrupole moment Q (Stone, IAEA, INDC(NDS)-0833, 2021). A site's number counts its element's sites in the structure's order.", "Spin–orbit coupling is left out, which can move the gradients at and beside Np. In our tests it moved some heavy elements' by next to nothing, and Bi's in Bi₂Se₃ by over half.", "The gradients are those of the magnetic state, whose order, uneven filling of the orbitals or slight distortion can give a site a gradient or an asymmetry that the structure's symmetry forbids. Where it makes a site's atoms differ, the largest is given. An NQR line leaves out the hyperfine field of that order, which would split it.", "The remaining notes are on the crystal's structure and ground state.", "A partly filled 5f shell has several states in r²SCAN, and a calculation can end in one that is up to 0.1 eV per atom above the lowest, with another gap and another ranking of the magnetic orders.", "The ground state's moments on neptunium are the spins alone, without the orbital moments that spin–orbit coupling brings. The real moments on neptunium, and their order, may be quite different, or they may vanish.", "r²SCAN puts the filled 5f levels of neptunium too high and the empty ones too low, so the real gap may be much wider than r²SCAN's, as it was by 1.5 to 2 eV in our tests of three dioxides.", "r²SCAN+U+rVV10 can choose the wrong magnetic order, or give one to a crystal that really has none."], "caution": "Some of these results are doubtful; see the notes after them.", "structure": {"cell": {"a": 6.646, "b": 11.786, "c": 6.673, "beta": 102.83}, "sites": [["Cu", "2a", 0, 0, 0], ["Np", "2b", 0, 0.1049, 0.5], ["Br", "4c", 0.2097, 0.9381, 0.7709], ["Br", "4c", 0.2268, 0.2621, 0.7362], ["Br", "4c", 0.2189, 0.5873, 0.7527]], "relaxed_in": "r²SCAN+U+rVV10 (U = 3 eV on Cu)", "starting_structure": "a calculated one, made by putting other elements into a structure from the Materials Project or the Crystallography Open Database and relaxing it with the learned potential PET-OMat"}, "values": {"sites": {"Cu": {"Vzz_1e21_V_per_m2": -10.3, "asymmetry": 0.29, "Vzz_axis": "along b", "isotope": "63Cu", "quadrupole_coupling_size_MHz": 54.6, "highest_NQR_line_MHz": 27.7}, "Np": {"Vzz_1e21_V_per_m2": null}, "Br1": {"Vzz_1e21_V_per_m2": 24.0, "asymmetry": 0.92, "isotope": "79Br", "quadrupole_coupling_size_MHz": 179, "highest_NQR_line_MHz": 101}, "Br2": {"Vzz_1e21_V_per_m2": 10.4, "asymmetry": 0.26, "isotope": "79Br", "quadrupole_coupling_size_MHz": 77.3, "highest_NQR_line_MHz": 39.1}, "Br3": {"Vzz_1e21_V_per_m2": 21.7, "asymmetry": 0.78, "isotope": "79Br", "quadrupole_coupling_size_MHz": 162, "highest_NQR_line_MHz": 88.9}}}, "ground_state": {"method": "r²SCAN+U+rVV10", "program": "dft", "energy_above_hull_meV_per_atom": 33, "magnetic_order": "ferrimagnetic"}, "notes_on_the_results": {"notes": ["In 10²¹ V/m², Vzz comes out as +5.44 (asymmetry 0.98) at Np. That isn't given as a value, since the f shell may be partly filled, and this calculation can't be relied on for which of its orbitals are filled.", "By Löwdin's projections, Cu's d orbitals hold 9.56 electrons, and dxy + dx²−y² − (dxz + dyz)/2 − dz² is −0.39, with z along the axis of Vzz. These counts move charge from anions to cations, so they compare only between sites with like neighbours, and to about 0.03 electron. A positive imbalance makes Vzz more positive, but uneven p orbitals, which aren't counted, often outweigh it.", "Where the asymmetry is near 1, Vzz's sign and axis say little.", "The remaining notes are on the crystal's structure and ground state.", "The crystal's relaxation moved far from the starting structure.", "The electrons with a U may settle in several states, and this is the lowest that a search found in this cell."]}, "run_times": {"this_property": ["r²SCAN+U+rVV10 single point with electric field gradients, 2 runs (8 atoms, 180 k-points, spin-polarised): 75 s to 2.3 min each on 16 vCPUs (Intel Xeon).", "r²SCAN+U+rVV10 single point (8 atoms, 180 k-points, spin-polarised): 2.8 min on 16 vCPUs (Intel Xeon).", "Together these used 1.7 vCPU-hours."]}}